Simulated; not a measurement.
{"formula": "AgAlSiO4", "space_group": "I-4", "property": "elastic stiffness", "method": {"name": "r²SCAN, from the stresses under strains of about 1% with the atoms relaxed, at 0 K", "program": "dft", "known_error": "In our tests of r²SCAN on semiconductors and insulators without moments, the bulk modulus was typically 6% from the measured one (167 crystals), and the shear modulus 4%, mostly too high (57)."}, "notes": ["The constants are the independent ones, in Voigt's notation, with x along a and y in the plane of a and b.", "The first three moduli are a polycrystal's, as Hill's means of Reuss's and Voigt's bounds, and they give the sound speeds and the Debye temperature. The hydrostatic bulk modulus is a single crystal's, in the limit of zero pressure. The minimum conductivity is Cahill's estimate of what vibrations alone would carry in the same solid fully disordered, at high temperature, and isn't the crystal's.", "An elastically stable crystal can still have unstable vibrations.", "The remaining notes are on the crystal's structure and ground state.", "r²SCAN puts Cu's and Ag's filled d levels too high, so such a compound's gap is typically 0.8 to 1.5 eV too narrow, and can close."], "structure": {"cell": {"a": 4.991, "c": 7.614}, "sites": [["Ag", "2a", 0, 0, 0], ["Al", "2b", 0, 0, 0.5], ["Si", "2c", 0, 0.5, 0.25], ["O", "8g", 0.1246, 0.2633, 0.3716]], "relaxed_in": "r²SCAN", "starting_structure": "a calculated one from the Alexandria database"}, "values": {"bulk_modulus_GPa": 87.3, "shear_modulus_GPa": 34.0, "young_modulus_GPa": 90.4, "poisson_ratio": 0.33, "elastically_stable": true, "elastic_constants_GPa": {"C11": 135, "C12": 50.7, "C13": 73.3, "C33": 122, "C44": 37.0, "C66": 35.4, "C16": 0.5}, "density_g_per_cm3": 3.97, "hydrostatic_bulk_modulus_GPa": 87.2, "bulk_modulus_bounds_GPa": [87.2, 87.3], "shear_modulus_bounds_GPa": [33.3, 34.8], "universal_anisotropy_index": 0.24, "bulk_over_shear_modulus": 2.56, "young_moduli_along_x_y_z_GPa": [90.2, 90.2, 63.8], "linear_compressibilities_along_x_y_z_per_TPa": [4.09, 4.09, 3.29], "longitudinal_sound_speed_km_per_s": 5.78, "transverse_sound_speed_km_per_s": 2.93, "mean_sound_speed_km_per_s": 3.28, "debye_temperature_K": 410, "minimum_lattice_thermal_conductivity_W_per_m_K": 1.1}, "ground_state": {"method": "r²SCAN", "program": "dft", "energy_above_hull_meV_per_atom": 30, "magnetic_order": "none"}, "run_times": {"this_property": ["r²SCAN relaxation in a fixed cell for the elastic constants, 3 runs (7 atoms, 6×6×6 k-mesh): from 11 s (2 steps) to 27 s (5 steps) on 4 vCPUs (AMD EPYC), summing to 65 s.", "r²SCAN relaxation in a fixed cell for the elastic constants, 2 runs (7 atoms, 6×6×6 k-mesh, 5 steps): 13 to 17 s each on 16 vCPUs (AMD EPYC).", "Together these used 12 vCPU-minutes."]}}